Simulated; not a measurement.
{"formula": "FeHf4S8", "space_group": "C2/m", "property": "Bader charges", "method": {"name": "r²SCAN, with Bader's analysis of the density", "program": "our DFT code", "known_error": "In our tests on over 100 crystals, our DFT code's and VASP's mean charges of an element differed by 0.01 e in the median, and by about 0.3 e at most, in perchlorates, where our DFT code's match a calculation with all the electrons."}, "notes": ["Sites are numbered by element in the order of the structure's list, and are given only where an element's atoms differ by 0.05 e or more.", "A Bader charge is not an oxidation state: in a salt it's usually smaller, and in an alloy it also counts how the atoms share the space.", "Our own script averages the atoms' charges, and gives any maximum of the density on a bond between two like atoms of a non-metal or metalloid to those atoms.", "Electrons between the atoms, as in an electride, count as an atom's unless the density has a maximum there.", "The values leave out spin–orbit coupling.", "The remaining notes are on the crystal's structure and ground state.", "Without a U, r²SCAN can turn an insulating sulfide or selenide with moments into a metal, as r²SCAN did GaV₄S₈ in our tests, though most such metals had no gap in HSE06 either.", "r²SCAN can give a metal moments that are too large, or that the real one lacks, and can choose the wrong order.", "r²SCAN puts the magnetic metals Cr, Fe and Co too low in energy beside many of their compounds, so this crystal's energy above the hull may be too high."], "values": {"mean_charges_e": {"Fe": 0.93, "Hf": 2.13, "S": -1.18}, "charges_of_unlike_sites_e": {"S1": -1.14, "S2": -1.2, "S3": -1.19}, "mean_basin_volumes_Å3": {"Fe": 11.5, "Hf": 12.3, "S": 25.4}}, "structure": {"cell": {"a": 11.751, "b": 7.212, "c": 8.59, "beta": 133.45}, "sites": [["Fe", "2a", 0, 0, 0], ["Hf", "4h", 0, 0.2444, 0.5], ["Hf", "4i", 0.2528, 0, 0.9962], ["S", "4i", 0.2092, 0, 0.6647], ["S", "4i", 0.2919, 0, 0.3289], ["S", "8j", 0.039, 0.246, 0.8329]], "relaxed_in": "r²SCAN", "starting_structure": "a calculated one from the Materials Project"}, "ground_state": {"method": "r²SCAN", "program": "our DFT code", "energy_above_hull_meV_per_atom": 58, "magnetic_order": "antiferromagnetic"}, "run_times": {"this_property": ["Our DFT code, r²SCAN single point with Bader charges (26 atoms, 180 k-points, spin-polarised): 29 min on 32 vCPUs (Intel Xeon)."]}}